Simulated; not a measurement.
{"formula": "CdMn2(P2O7)2", "space_group": "P-1", "property": "orbital make-up of the electronic states", "method": {"name": "r²SCAN+U (U = 1.7 eV on Mn), with Löwdin's projections of the states", "program": "our DFT code", "known_error": "In our tests on eleven compounds of Cr to Ni, VASP's U, which acts on other orbitals than our DFT code's, gave the d states 1 to 9 points more of the valence edge, in one made the lowest empty state another band's, and moved the d states' centre up by up to 0.4 eV and the anion's p down by up to 0.6 in the five where those were compared, while another choice of orbitals often changes a share by 10 to 60% of itself."}, "notes": ["Our DFT code projects the states on free atoms' orbitals, made orthogonal by Löwdin's method, and our own script averages over energy, so counts and shares are approximate.", "A shell's centre is the mean energy of the middle 80% of its filled states, over all its element's atoms, and its marks are the means around their 10% and 90% points. Its count includes its share of the bonds, so a formally empty shell has one too.", "What a shell has below the lowest energy that is counted, as in the 2s bands of N, O and F, is left out, so its count can be short.", "In our tests against measurement (in arXiv:1505.05245 and arXiv:2007.11150), r²SCAN put the d states of Zn and Cd 1.6 to 3.2 eV too high.", "Energies are from the valence-band top, and states are counted down to −12 eV, or −17 for Cd 4d. A shell may have gaps between its marks, so its centre is a mean and needn't be a level. Weight in a distant band can pull a mark far out, and the centre too.", "The U lowers the filled states of the shell that it acts on and raises the empty ones, so these figures depend on its size.", "The shares of the highest filled and the lowest empty state are means over any states that are degenerate with them. Those within 0.3 eV can differ, since a flatter band nearby can outweigh that state.", "The rest of the states lies in shells that aren't named, such as most elements' outer s, or in no orbital, as between the atoms. Most metals' empty p shells aren't projected on, so their neighbours' counts and shares take in part of that weight.", "The remaining notes are on the crystal's structure and ground state.", "In our tests on oxides, the gap in r²SCAN with a U missed measured ones by 0.5 eV on average, and was about as often too wide as too narrow.", "r²SCAN+U can choose the wrong magnetic order, or give one to a crystal that really has none."], "caution": "The crystal's structure or ground state is in some doubt; see the notes after the results.", "values": {"filled_shells": {"Cd 4d": {"electrons_per_atom": 10.0, "centre_eV": -6.63, "lower_mark_eV": -7.3, "upper_mark_eV": -5.0}, "Mn 3d": {"electrons_per_atom": 4.8, "centre_eV": -3.49, "lower_mark_eV": -6.2, "upper_mark_eV": -0.8}, "P 3p": {"electrons_per_atom": 1.1, "centre_eV": -5.88, "lower_mark_eV": -9.5, "upper_mark_eV": -2.6}, "O 2p": {"electrons_per_atom": 5.1, "centre_eV": -3.5, "lower_mark_eV": -7.4, "upper_mark_eV": -1.0}}, "shares_within_0.3_eV_of_the_valence_band_top_percent": {"O 2p": 61, "Mn 3d": 33, "P 3p": 1, "Cd 4d": 1, "the rest": 4}, "shares_within_0.3_eV_of_the_conduction_band_bottom_percent": {"Mn 3d": 58, "O 2p": 30, "P 3p": 2, "the rest": 10}, "shares_of_the_highest_filled_state_percent": {"O 2p": 69, "Mn 3d": 26, "Cd 4d": 1, "the rest": 3}, "shares_of_the_lowest_empty_state_percent": {"Mn 3d": 59, "O 2p": 27, "P 3p": 2, "the rest": 12}}, "structure": {"cell": {"a": 4.757, "b": 7.078, "c": 7.863, "alpha": 85.93, "beta": 85.97, "gamma": 70.81}, "sites": [["Cd", "1a", 0, 0, 0], ["Mn", "1b", 0, 0, 0.5], ["Mn", "1e", 0.5, 0.5, 0], ["P", "2i", 0.0336, 0.3818, 0.2434], ["P", "2i", 0.4027, 0.2044, 0.7247], ["O", "2i", 0.0875, 0.2125, 0.375], ["O", "2i", 0.1, 0.6617, 0.9166], ["O", "2i", 0.2027, 0.0737, 0.7414], ["O", "2i", 0.1989, 0.4298, 0.6747], ["O", "2i", 0.3224, 0.427, 0.2017], ["O", "2i", 0.3778, 0.832, 0.4278], ["O", "2i", 0.4612, 0.7908, 0.1057]], "relaxed_in": "r²SCAN+U (U = 1.7 eV on Mn)", "starting_structure": "a guess, made by putting other elements into another crystal's structure, and relaxing or resizing it with learned potentials"}, "ground_state": {"method": "r²SCAN+U", "program": "our DFT code", "energy_above_hull_meV_per_atom": 0, "magnetic_order": "antiferromagnetic"}, "notes_on_the_results": {"notes": ["The remaining notes are on the crystal's structure and ground state.", "The electrons with a U may settle in several states, and this is the lowest that a search found in this cell."]}, "run_times": {"this_property": ["Our DFT code, r²SCAN+U single point with density of states (42 atoms, 54 k-points, 432-point k-mesh for the density of states, spin-polarised): 4.3 min on 16 vCPUs (AMD EPYC)."]}}